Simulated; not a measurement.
{"material": "amorphous Si₇₅Ba₂₅ oxide", "family": "silicate glasses and oxynitrides", "design": {"base": "Si", "second": "Ba", "second_percent": 25, "third": null, "third_percent": 0, "fourth": null, "fourth_percent": 0, "nitrogen": 0}, "nominal_atomic_percent": {"Ba": 9.09, "O": 63.64, "Si": 27.27}, "method": "One cell of this glass, which learned potentials quenched from the melt and DFT then relaxed. One cell's values scatter about the glass's. Springs kept the hot anions from pairing. So fast a quench leaves more disorder than a real glass has, and the composition may really crystallise or unmix. VASP then calculated the cells in r²SCAN+rVV10 at one k-point, without spin. A cell counts as relaxed if no force is over 0.15 eV/Å. A learned potential proposes how the ions follow a strain or a field, and directions in which it slides are pinned. That can leave one cell's modulus a fifth too high. The moduli are Voigt's averages, an upper bound. Neighbours are counted within 1.32 times the cation's usual distance to its three nearest anions, and their means are over the cations. The mean bond length averages each kind of bond's median. The formation energy is from the elements' crystals and molecules, whose runs had their own cutoff and k-meshes, with no correction. The electrons' responses are plain r²SCAN's. The spectrum is of independent electrons on a finer mesh, with the empty bands raised by HSE06's shift. Tauc's line is fitted where α is 30,000 to 200,000 per cm, and no gap is given where it ends well below the cells' lowest transitions. The index is at 633 nm, from ε∞ in a finite field, with that spectrum's dispersion.", "check_against_measurements": {"summary": "Against measurements on dense films and bulk glasses of oxides and oxynitrides, this method's mean error, and its root-mean-square error in a change, were: density 1% low and 5% (45 cases); Young's modulus 18% low and 21% (29 cases); index 1% high and 3% (34 cases); dielectric constant κ 3% low and 37% (76 cases); Tauc gap 13% low and 23% (31 cases, and 1 with no value). Over amorphous materials of all sorts, they were 1% high and 2% for 50 bond lengths, and 1% high and 13% for 53 coordination numbers. No formation energy or thermal conductivity was compared.", "properties": {"density": {"bar": "met", "least_change_taken_as_resolved": "12%"}, "Young's modulus": {"bar": "missed, with an error in a change of 21% (23% among films), against a bar of 11% and 64% for predicting no change", "least_change_taken_as_resolved": "26%"}, "refractive index": {"bar": "missed, with an error in a change of 4.1% among films, against a bar of 3.5% and 19% for predicting no change", "least_change_taken_as_resolved": "7%"}, "dielectric constant κ": {"bar": "missed, with an error in a change of 37% (45% among films), against a bar of 15% and 90% for predicting no change", "least_change_taken_as_resolved": "57%"}, "Tauc gap": {"bar": "missed, with an error in a change of 23%, against a bar of 9% and 39% for predicting no change", "least_change_taken_as_resolved": "26%"}, "mean bond length": {"bar": "missed, with an error in a change of 2.7% among films, against a bar of 2% and 22% for predicting no change", "least_change_taken_as_resolved": "4%"}, "mean coordination number": {"bar": "missed, with an error in a change of 13% (15% among films), against a bar of 10% and 69% for predicting no change", "least_change_taken_as_resolved": "17%"}}}, "atoms_in_the_cell": {"Ba": 9, "O": 63, "Si": 27}, "density_g_per_cm3": 3.279, "youngs_modulus_gpa": 52.152, "mean_coordination": 4.806, "mean_bond_length_angstrom": 2.077, "formation_energy_ev_per_atom": -3.078, "static_dielectric_constant": 6.997, "refractive_index": 1.579, "tauc_gap_ev": 6.48, "bulk_modulus_gpa": 34.911, "shear_modulus_gpa": 20.844, "electronic_dielectric_constant": 2.456, "hse06_gap_between_levels_at_gamma_ev": 5.431, "failures": [], "structure_from_the_learned_potential": {"cubic_cell_side_angstrom": 11.569, "positions_angstrom": {"Ba": [[0.531, 11.498, 10.797], [1.101, 7.671, 0.953], [6.364, 3.146, 10.246], [9.863, 8.768, 8.005], [9.488, 6.52, 4.563], [6.695, 0.476, 2.662], [5.581, 6.405, 1.516], [4.926, 7.405, 9.022], [6.057, 2.315, 6.319]], "O": [[1.258, 7.07, 8.318], [7.018, 6.862, 3.928], [5.436, 8.909, 3.388], [4.327, 1.493, 1.593], [2.858, 5.776, 0.682], [0.331, 4.656, 8.798], [1.033, 1.138, 5.608], [4.422, 3.222, 8.168], [6.211, 5.836, 10.614], [9.274, 6.506, 7.137], [7.052, 10.278, 9.824], [8.166, 9.654, 0.605], [1.463, 3.368, 4.309], [2.952, 8.224, 3.057], [10.954, 11.471, 7.187], [4.481, 6.914, 4.735], [9.844, 0.038, 0.993], [0.529, 9.551, 8.967], [3.287, 3.696, 2.467], [5.883, 11.495, 5.284], [2.825, 1.156, 3.713], [8.08, 10.493, 4.594], [8.299, 6.189, 0.481], [10.852, 2.019, 8.809], [8.149, 1.93, 0.192], [5.827, 8.555, 11.474], [9.99, 8.864, 5.341], [2.607, 8.377, 10.21], [1.873, 0.39, 1.243], [1.245, 3.819, 11.165], [10.653, 11.285, 4.554], [10.925, 2.259, 0.534], [7.14, 2.726, 3.895], [7.515, 10.49, 7.244], [10.416, 6.67, 2.11], [2.187, 5.791, 3.606], [6.617, 1.097, 8.574], [2.034, 7.656, 5.463], [5.772, 3.744, 1.374], [3.512, 9.774, 5.059], [3.255, 2.548, 5.957], [6.319, 8.776, 5.78], [10.874, 9.371, 0.303], [9.467, 3.595, 4.724], [7.966, 7.886, 10.096], [8.507, 5.366, 9.421], [1.067, 10.07, 5.855], [1.716, 2.56, 8.074], [3.742, 3.41, 11.391], [10.414, 4.763, 0.305], [11.048, 3.493, 6.713], [9.071, 0.085, 8.921], [2.799, 9.031, 7.594], [8.765, 4.593, 2.48], [3.886, 10.739, 2.517], [9.683, 9.638, 2.74], [2.768, 5.319, 9.678], [9.27, 1.998, 2.589], [8.356, 4.063, 7.102], [0.646, 4.185, 2.071], [2.451, 4.863, 7.198], [9.148, 1.71, 6.718], [6.616, 6.009, 7.653]], "Si": [[9.458, 1.623, 0.997], [2.927, 7.052, 4.26], [3.051, 3.315, 7.424], [5.917, 7.787, 4.54], [9.63, 10.014, 4.321], [0.221, 3.189, 8.127], [1.772, 8.577, 8.886], [3.933, 9.498, 3.508], [6.874, 10.345, 5.732], [1.672, 5.531, 8.481], [2.151, 2.028, 4.874], [0.029, 3.727, 0.634], [9.516, 5.596, 1.387], [8.134, 5.597, 7.782], [2.363, 9.155, 6.042], [9.682, 9.984, 1.142], [9.969, 0.956, 7.91], [2.674, 4.639, 11.168], [7.204, 9.115, 10.969], [8.55, 3.235, 3.383], [7.74, 6.291, 10.517], [3.08, 0.576, 2.203], [9.504, 3.26, 6.295], [4.337, 3.13, 1.349], [7.441, 11.339, 8.67], [1.913, 4.278, 3.059], [0.15, 11.379, 5.754]]}}, "structure_relaxed_by_dft": {"cubic_cell_side_angstrom": 11.499, "positions_angstrom": {"Ba": [[0.54, 11.452, 10.728], [1.166, 7.692, 0.938], [6.342, 3.156, 10.14], [9.814, 8.689, 7.978], [9.616, 6.423, 4.534], [6.68, 0.391, 2.61], [5.551, 6.351, 1.552], [4.892, 7.428, 8.959], [5.972, 2.309, 6.222]], "O": [[1.201, 7.093, 8.274], [7.084, 6.741, 3.995], [5.507, 8.793, 3.411], [4.312, 1.458, 1.561], [2.853, 5.723, 0.686], [0.28, 4.683, 8.736], [1.011, 1.142, 5.602], [4.384, 3.268, 8.117], [6.126, 5.824, 10.553], [9.241, 6.431, 7.072], [6.901, 10.279, 9.818], [8.088, 9.623, 0.621], [1.41, 3.327, 4.238], [3.019, 8.152, 3.049], [10.856, 11.378, 7.152], [4.506, 6.804, 4.729], [9.826, 0.016, 1.021], [0.536, 9.584, 8.897], [3.279, 3.645, 2.441], [5.848, 11.393, 5.257], [2.825, 1.115, 3.708], [8.041, 10.368, 4.591], [8.229, 6.219, 0.476], [10.755, 2.024, 8.762], [8.094, 1.86, 0.169], [5.733, 8.519, 11.47], [9.992, 8.78, 5.33], [2.577, 8.373, 10.182], [1.88, 0.244, 1.285], [1.232, 3.792, 11.046], [10.589, 11.206, 4.51], [10.865, 2.235, 0.502], [7.03, 2.696, 3.79], [7.477, 10.406, 7.242], [10.391, 6.648, 2.057], [2.183, 5.743, 3.589], [6.544, 1.117, 8.486], [2.057, 7.599, 5.444], [5.758, 3.721, 1.32], [3.55, 9.704, 5.048], [3.218, 2.574, 5.904], [6.289, 8.678, 5.822], [10.782, 9.279, 0.237], [9.317, 3.572, 4.701], [7.845, 7.891, 10.021], [8.434, 5.365, 9.368], [1.085, 10.011, 5.813], [1.684, 2.589, 8.022], [3.715, 3.368, 11.286], [10.309, 4.733, 0.25], [10.934, 3.494, 6.661], [8.991, 0.087, 8.917], [2.816, 8.995, 7.57], [8.706, 4.59, 2.442], [3.986, 10.657, 2.529], [9.64, 9.525, 2.721], [2.73, 5.335, 9.6], [9.225, 2.004, 2.565], [8.242, 4.013, 7.103], [0.633, 4.188, 2.012], [2.39, 4.886, 7.117], [9.053, 1.676, 6.683], [6.562, 6.037, 7.596]], "Si": [[9.41, 1.59, 0.985], [2.955, 6.98, 4.25], [3.014, 3.348, 7.366], [5.963, 7.663, 4.581], [9.591, 9.911, 4.3], [0.184, 3.206, 8.079], [1.757, 8.583, 8.846], [4.013, 9.411, 3.515], [6.837, 10.248, 5.729], [1.626, 5.553, 8.411], [2.12, 2.011, 4.835], [0.011, 3.717, 0.582], [9.453, 5.593, 1.349], [8.067, 5.574, 7.726], [2.381, 9.105, 6.013], [9.625, 9.894, 1.128], [9.883, 0.937, 7.88], [2.663, 4.613, 11.07], [7.094, 9.096, 10.936], [8.449, 3.227, 3.326], [7.65, 6.293, 10.449], [3.104, 0.52, 2.208], [9.387, 3.232, 6.266], [4.327, 3.091, 1.311], [7.361, 11.288, 8.642], [1.899, 4.247, 3.005], [0.142, 11.302, 5.725]]}}, "run_times": ["melt and quench on the learned potential PET-MAD-S 1.6 (with VASP's single points, to correct its pressure), 6 runs (99 atoms): 4,988 to 10,899 s each on 4 vCPUs (AMD EPYC, Intel Xeon).", "r²SCAN+rVV10 relaxation in VASP, 6 runs (99 atoms): 509 to 932 s each on 16 vCPUs (AMD EPYC, Intel Xeon).", "r²SCAN response to a field in VASP, 4 runs (99 atoms): 1,117 to 1,963 s each on 16 vCPUs (AMD EPYC, Intel Xeon).", "r²SCAN response to a field in VASP (again, by damped steps, as the Born charges had missed their sum rule), 2 runs (99 atoms): 1,902 to 3,564 s each on 16 vCPUs (AMD EPYC).", "r²SCAN+rVV10 force constants in VASP, 4 runs (99 atoms): 403 to 579 s each on 16 vCPUs (AMD EPYC, Intel Xeon).", "r²SCAN+rVV10 elastic constants in VASP, 6 runs (99 atoms): 728 to 1,362 s each on 16 vCPUs (AMD EPYC, Intel Xeon).", "HSE06 levels in VASP, 4 runs (99 atoms): 156 to 357 s each on 16 vCPUs (AMD EPYC, Intel Xeon).", "r²SCAN optical spectrum in VASP, 4 runs (99 atoms): 549 to 1,049 s each on 16 vCPUs (AMD EPYC, Intel Xeon)."]}